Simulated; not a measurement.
{"material": "amorphous Si₀.₆Ti₀.₄O₂ on GaN", "family": "amorphous insulators on GaN and silicon carbide", "design": {"channel": "GaN", "host": "Si", "guest": "Ti", "share": 0.4, "nitrogen": 0}, "what": "one periodic stack of amorphous Si₀.₆Ti₀.₄O₂ and GaN(0001), with two interfaces", "formula": "Ga120Ti16H18N120O89Si24", "method": "Quenched from the melt with the learned potential PET-MAD, and partly relaxed in r²SCAN with the channel's inner planes held. The barriers use this stack's line-up, HSE06 edges for the channel, and dielectric-dependent PBE0 edges for the vibrating glass. The channel is two mirrored halves, whose backs are capped with hydrogen and face each other across a gap.", "check_against_measurements": {"summary": "Barriers for holes were compared with 18 photoemission values from three groups, mostly of simple oxides on GaN. A change of insulator within one group's values was 0.63 eV off, against 1.03 eV for predicting no change, but among the metal oxides alone it was hardly better than predicting no change. Barriers for electrons failed the same check (1.6 eV off, no better than no change), and oxynitrides, the interface's own dipole and the other properties are unchecked.", "properties": {"barrier for holes": {"bar": "missed, with an error in a change of 0.63 eV, where 0.5 was allowed and predicting no change gives 1.03", "least_change_taken_as_resolved": "0.65 eV"}}, "failed": {"barrier for electrons": "an error in a change of 1.63 eV, against a bar of 0.50 and 1.60 for predicting no change"}}, "known_limit": "Against 12 measured cases on GaN and SiC, ten of this method's conduction edges were within about 0.8 eV, as often high as low. MgO's was about 3 eV too low, and that of an oxide of Al and Ti 1.5 eV too high. So a change in the barrier for electrons between insulators was no better than predicting none.", "caveats": ["By our own rule, a cell is partly crystallised if its cations' strongest Bragg peak is over half a perfect crystal's. Glassy ones have 0.15 to 0.4 of it, and some lie between.", "The hybrid's gaps of these glasses can miss those of real films by about 2 eV either way. Silica's is 9.9 eV against a measured 8.9 (Afanas'ev and Stesmans, 2000), and MgO's barriers on GaN are 2.3 eV for holes and 0.1 for electrons, against a measured 1.2 and 2.8 (Supardan and colleagues, 2019)."], "against_photoemission": "This very pair wasn't compared. In the check's SiO₂ on GaN, the barrier for holes is within 0.1 eV of the median of 2 series of measurements (whose values span 1.2 eV). This design may miss by another amount.", "quench_ps": 13.8, "partly_crystallised": false, "strongest_bragg_peak_of_the_cations": 0.214, "barriers_ev": {"electrons": 2.088, "holes": 1.826}, "r2scan_gap_at_one_k_point_ev": 1.843, "largest_force_left_ev_angstrom": 0.053, "structure_from_learned_potential": {"lattice_angstrom": [[9.567, 5.524, 0.0], [-9.567, 5.524, 0.0], [0.0, 0.0, 48.108]], "sites_fractional": [["Ga", 0.9992, 0.4998, 0.5758], ["Ga", 0.163, 0.8254, 0.584], ["Ga", 0.0021, 0.9949, 0.5836], ["Ga", 0.1701, 0.3353, 0.5821], ["Ga", 0.3333, 0.6636, 0.5819], ["Ga", 0.3322, 0.1688, 0.582], ["Ga", 0.5023, 0.5028, 0.5812], ["Ga", 0.6606, 0.8339, 0.5818], ["Ga", 0.4929, 0.004, 0.5838], ["Ga", 0.6702, 0.3338, 0.5846], ["Ga", 0.8335, 0.666, 0.5838], ["Ga", 0.8331, 0.164, 0.5861], ["N", 0.1669, 0.6635, 0.5679], ["N", 0.3244, 0.9978, 0.5697], ["N", 0.1646, 0.1652, 0.5695], ["N", 0.3349, 0.4995, 0.5683], ["N", 0.4941, 0.8375, 0.5692], ["N", 0.5027, 0.3329, 0.5703], ["N", 0.6698, 0.6714, 0.5694], ["N", 0.8348, 0.9994, 0.5714], ["N", 0.6679, 0.1655, 0.5714], ["N", 0.8321, 0.4992, 0.5686], ["N", 0.9998, 0.8282, 0.5697], ["N", 0.9985, 0.3305, 0.5707], ["Ga", 0.1682, 0.6681, 0.5279], ["Ga", 0.3319, 0.9992, 0.5293], ["Ga", 0.1663, 0.1657, 0.5291], ["Ga", 0.3336, 0.5002, 0.5285], ["Ga", 0.499, 0.8344, 0.529], ["Ga", 0.5006, 0.3331, 0.5293], ["Ga", 0.6678, 0.6678, 0.5291], ["Ga", 0.834, 0.0001, 0.53], ["Ga", 0.6671, 0.1664, 0.5302], ["Ga", 0.8315, 0.5001, 0.5283], ["Ga", 0.0002, 0.8324, 0.5295], ["Ga", 0.9994, 0.331, 0.5289], ["N", 0.0, 0.5, 0.5159], ["N", 0.1667, 0.8333, 0.5159], ["N", 0.0, 0.0, 0.5159], ["N", 0.1667, 0.3333, 0.5159], ["N", 0.3333, 0.6667, 0.5159], ["N", 0.3333, 0.1667, 0.5159], ["N", 0.5, 0.5, 0.5159], ["N", 0.6667, 0.8333, 0.5159], ["N", 0.5, 0.0, 0.5159], ["N", 0.6667, 0.3333, 0.5159], ["N", 0.8333, 0.6667, 0.5159], ["N", 0.8333, 0.1667, 0.5159], ["Ga", 0.0, 0.5, 0.4752], ["Ga", 0.1667, 0.8333, 0.4752], ["Ga", 0.0, 0.0, 0.4752], ["Ga", 0.1667, 0.3333, 0.4752], ["Ga", 0.3333, 0.6667, 0.4752], ["Ga", 0.3333, 0.1667, 0.4752], ["Ga", 0.5, 0.5, 0.4752], ["Ga", 0.6667, 0.8333, 0.4752], ["Ga", 0.5, 0.0, 0.4752], ["Ga", 0.6667, 0.3333, 0.4752], ["Ga", 0.8333, 0.6667, 0.4752], ["Ga", 0.8333, 0.1667, 0.4752], ["N", 0.1667, 0.6667, 0.4619], ["N", 0.3333, 1.0, 0.4619], ["N", 0.1667, 0.1667, 0.4619], ["N", 0.3333, 0.5, 0.4619], ["N", 0.5, 0.8333, 0.4619], ["N", 0.5, 0.3333, 0.4619], ["N", 0.6667, 0.6667, 0.4619], ["N", 0.8333, 1.0, 0.4619], ["N", 0.6667, 0.1667, 0.4619], ["N", 0.8333, 0.5, 0.4619], ["N", 0.0, 0.8333, 0.4619], ["N", 1.0, 0.3333, 0.4619], ["Ga", 0.1667, 0.6667, 0.4213], ["Ga", 0.3333, 1.0, 0.4213], ["Ga", 0.1667, 0.1667, 0.4213], ["Ga", 0.3333, 0.5, 0.4213], ["Ga", 0.5, 0.8333, 0.4213], ["Ga", 0.5, 0.3333, 0.4213], ["Ga", 0.6667, 0.6667, 0.4213], ["Ga", 0.8333, 1.0, 0.4213], ["Ga", 0.6667, 0.1667, 0.4213], ["Ga", 0.8333, 0.5, 0.4213], ["Ga", 0.0, 0.8333, 0.4213], ["Ga", 1.0, 0.3333, 0.4213], ["N", 0.0, 0.5, 0.408], ["N", 0.1667, 0.8333, 0.408], ["N", 0.0, 0.0, 0.408], ["N", 0.1667, 0.3333, 0.408], ["N", 0.3333, 0.6667, 0.408], ["N", 0.3333, 0.1667, 0.408], ["N", 0.5, 0.5, 0.408], ["N", 0.6667, 0.8333, 0.408], ["N", 0.5, 0.0, 0.408], ["N", 0.6667, 0.3333, 0.408], ["N", 0.8333, 0.6667, 0.408], ["N", 0.8333, 0.1667, 0.408], ["Ga", 0.0, 0.5, 0.3673], ["Ga", 0.1667, 0.8333, 0.3673], ["Ga", 0.0, 0.0, 0.3673], ["Ga", 0.1667, 0.3333, 0.3673], ["Ga", 0.3333, 0.6667, 0.3673], ["Ga", 0.3333, 0.1667, 0.3673], ["Ga", 0.5, 0.5, 0.3673], ["Ga", 0.6667, 0.8333, 0.3673], ["Ga", 0.5, 0.0, 0.3673], ["Ga", 0.6667, 0.3333, 0.3673], ["Ga", 0.8333, 0.6667, 0.3673], ["Ga", 0.8333, 0.1667, 0.3673], ["N", 0.1667, 0.6667, 0.354], ["N", 0.3333, 1.0, 0.354], ["N", 0.1667, 0.1667, 0.354], ["N", 0.3333, 0.5, 0.354], ["N", 0.5, 0.8333, 0.354], ["N", 0.5, 0.3333, 0.354], ["N", 0.6667, 0.6667, 0.354], ["N", 0.8333, 1.0, 0.354], ["N", 0.6667, 0.1667, 0.354], ["N", 0.8333, 0.5, 0.354], ["N", 0.0, 0.8333, 0.354], ["N", 1.0, 0.3333, 0.354], ["H", 0.3333, 1.0, 0.3328], ["H", 0.1667, 0.1667, 0.3328], ["H", 0.3333, 0.5, 0.3328], ["H", 0.5, 0.8333, 0.3328], ["H", 0.6667, 0.6667, 0.3328], ["H", 0.6667, 0.1667, 0.3328], ["H", 0.8333, 0.5, 0.3328], ["H", 0.0, 0.8333, 0.3328], ["H", 1.0, 0.3333, 0.3328], ["Ga", 0.0041, 0.5033, 0.9993], ["Ga", 0.1677, 0.8396, 0.9996], ["Ga", 0.9984, 0.0009, 0.0015], ["Ga", 0.1689, 0.3354, 0.0036], ["Ga", 0.3359, 0.6697, 0.0004], ["Ga", 0.3315, 0.1684, 0.9988], ["Ga", 0.4998, 0.4999, 0.0001], ["Ga", 0.6642, 0.8317, 0.001], ["Ga", 0.4999, 0.9987, 0.0003], ["Ga", 0.6661, 0.3338, 0.999], ["Ga", 0.8337, 0.6695, 0.9992], ["Ga", 0.836, 0.1708, 0.9993], ["N", 0.1691, 0.6728, 0.0123], ["N", 0.3352, 0.0046, 0.0129], ["N", 0.1656, 0.1665, 0.0143], ["N", 0.3351, 0.5027, 0.0143], ["N", 0.5009, 0.8346, 0.0145], ["N", 0.4987, 0.3327, 0.0128], ["N", 0.6659, 0.6644, 0.0137], ["N", 0.8314, 0.0019, 0.013], ["N", 0.6679, 0.1677, 0.0125], ["N", 0.8351, 0.502, 0.0118], ["N", 0.9993, 0.8339, 0.0139], ["N", 0.0009, 0.3358, 0.0144], ["Ga", 0.1671, 0.6676, 0.0534], ["Ga", 0.3336, 0.0008, 0.0535], ["Ga", 0.167, 0.1662, 0.0545], ["Ga", 0.3344, 0.501, 0.0545], ["Ga", 0.5002, 0.8336, 0.0543], ["Ga", 0.4996, 0.3329, 0.0535], ["Ga", 0.6667, 0.6661, 0.0539], ["Ga", 0.833, 0.0006, 0.0538], ["Ga", 0.667, 0.1668, 0.0534], ["Ga", 0.8336, 0.5003, 0.0531], ["Ga", 0.9999, 0.8329, 0.054], ["Ga", 0.9995, 0.3335, 0.0544], ["N", 0.0, 0.5, 0.0673], ["N", 0.1667, 0.8333, 0.0673], ["N", 0.0, 0.0, 0.0673], ["N", 0.1667, 0.3333, 0.0673], ["N", 0.3333, 0.6667, 0.0673], ["N", 0.3333, 0.1667, 0.0673], ["N", 0.5, 0.5, 0.0673], ["N", 0.6667, 0.8333, 0.0673], ["N", 0.5, 0.0, 0.0673], ["N", 0.6667, 0.3333, 0.0673], ["N", 0.8333, 0.6667, 0.0673], ["N", 0.8333, 0.1667, 0.0673], ["Ga", 0.0, 0.5, 0.108], ["Ga", 0.1667, 0.8333, 0.108], ["Ga", 0.0, 0.0, 0.108], ["Ga", 0.1667, 0.3333, 0.108], ["Ga", 0.3333, 0.6667, 0.108], ["Ga", 0.3333, 0.1667, 0.108], ["Ga", 0.5, 0.5, 0.108], ["Ga", 0.6667, 0.8333, 0.108], ["Ga", 0.5, 0.0, 0.108], ["Ga", 0.6667, 0.3333, 0.108], ["Ga", 0.8333, 0.6667, 0.108], ["Ga", 0.8333, 0.1667, 0.108], ["N", 0.1667, 0.6667, 0.1213], ["N", 0.3333, 1.0, 0.1213], ["N", 0.1667, 0.1667, 0.1213], ["N", 0.3333, 0.5, 0.1213], ["N", 0.5, 0.8333, 0.1213], ["N", 0.5, 0.3333, 0.1213], ["N", 0.6667, 0.6667, 0.1213], ["N", 0.8333, 1.0, 0.1213], ["N", 0.6667, 0.1667, 0.1213], ["N", 0.8333, 0.5, 0.1213], ["N", 0.0, 0.8333, 0.1213], ["N", 1.0, 0.3333, 0.1213], ["Ga", 0.1667, 0.6667, 0.162], ["Ga", 0.3333, 1.0, 0.162], ["Ga", 0.1667, 0.1667, 0.162], ["Ga", 0.3333, 0.5, 0.162], ["Ga", 0.5, 0.8333, 0.162], ["Ga", 0.5, 0.3333, 0.162], ["Ga", 0.6667, 0.6667, 0.162], ["Ga", 0.8333, 1.0, 0.162], ["Ga", 0.6667, 0.1667, 0.162], ["Ga", 0.8333, 0.5, 0.162], ["Ga", 0.0, 0.8333, 0.162], ["Ga", 1.0, 0.3333, 0.162], ["N", 0.0, 0.5, 0.1753], ["N", 0.1667, 0.8333, 0.1753], ["N", 0.0, 0.0, 0.1753], ["N", 0.1667, 0.3333, 0.1753], ["N", 0.3333, 0.6667, 0.1753], ["N", 0.3333, 0.1667, 0.1753], ["N", 0.5, 0.5, 0.1753], ["N", 0.6667, 0.8333, 0.1753], ["N", 0.5, 0.0, 0.1753], ["N", 0.6667, 0.3333, 0.1753], ["N", 0.8333, 0.6667, 0.1753], ["N", 0.8333, 0.1667, 0.1753], ["Ga", 0.0, 0.5, 0.2159], ["Ga", 0.1667, 0.8333, 0.2159], ["Ga", 0.0, 0.0, 0.2159], ["Ga", 0.1667, 0.3333, 0.2159], ["Ga", 0.3333, 0.6667, 0.2159], ["Ga", 0.3333, 0.1667, 0.2159], ["Ga", 0.5, 0.5, 0.2159], ["Ga", 0.6667, 0.8333, 0.2159], ["Ga", 0.5, 0.0, 0.2159], ["Ga", 0.6667, 0.3333, 0.2159], ["Ga", 0.8333, 0.6667, 0.2159], ["Ga", 0.8333, 0.1667, 0.2159], ["N", 0.1667, 0.6667, 0.2292], ["N", 0.3333, 1.0, 0.2292], ["N", 0.1667, 0.1667, 0.2292], ["N", 0.3333, 0.5, 0.2292], ["N", 0.5, 0.8333, 0.2292], ["N", 0.5, 0.3333, 0.2292], ["N", 0.6667, 0.6667, 0.2292], ["N", 0.8333, 1.0, 0.2292], ["N", 0.6667, 0.1667, 0.2292], ["N", 0.8333, 0.5, 0.2292], ["N", 0.0, 0.8333, 0.2292], ["N", 1.0, 0.3333, 0.2292], ["H", 0.3333, 1.0, 0.2505], ["H", 0.1667, 0.1667, 0.2505], ["H", 0.3333, 0.5, 0.2505], ["H", 0.5, 0.8333, 0.2505], ["H", 0.6667, 0.6667, 0.2505], ["H", 0.6667, 0.1667, 0.2505], ["H", 0.8333, 0.5, 0.2505], ["H", 0.0, 0.8333, 0.2505], ["H", 1.0, 0.3333, 0.2505], ["Si", 0.0277, 0.3488, 0.9519], ["Si", 0.6401, 0.766, 0.8254], ["O", 0.216, 0.3319, 0.7136], ["O", 0.3947, 0.8404, 0.6541], ["O", 0.478, 0.4902, 0.9614], ["O", 0.1567, 0.6072, 0.6623], ["O", 0.0872, 0.6277, 0.7623], ["O", 0.6621, 0.3115, 0.7094], ["O", 0.8557, 0.3712, 0.8506], ["O", 0.3854, 0.8792, 0.8542], ["Si", 0.5329, 0.9601, 0.8389], ["Ti", 0.3204, 0.3629, 0.9402], ["O", 0.4213, 0.3885, 0.8097], ["Ti", 0.8468, 0.1876, 0.9121], ["O", 0.7393, 0.7776, 0.7046], ["O", 0.4696, 0.8571, 0.7559], ["Ti", 0.4941, 0.67, 0.9402], ["O", 0.0363, 0.4905, 0.9622], ["O", 0.4787, 0.557, 0.7185], ["O", 0.2708, 0.231, 0.9108], ["O", 0.3151, 0.6416, 0.6192], ["Si", 0.9665, 0.9243, 0.8144], ["O", 0.9934, 0.9952, 0.9626], ["O", 0.6464, 0.4312, 0.8346], ["O", 0.7995, 0.8211, 0.8161], ["O", 0.4803, 0.1871, 0.6667], ["O", 0.4833, 0.045, 0.7099], ["Ti", 0.8481, 0.1926, 0.7814], ["O", 0.6149, 0.8708, 0.8473], ["O", 0.374, 0.6729, 0.9633], ["O", 0.8793, 0.2115, 0.9617], ["Si", 0.3197, 0.4662, 0.7322], ["O", 0.2303, 0.9808, 0.6535], ["O", 0.7335, 0.9981, 0.7724], ["O", 0.9455, 0.3852, 0.7878], ["O", 0.9767, 0.3346, 0.6721], ["O", 0.1685, 0.7718, 0.6197], ["Si", 0.4935, 0.9576, 0.9308], ["O", 0.967, 0.8886, 0.6731], ["O", 0.023, 0.5267, 0.7098], ["O", 0.999, 0.896, 0.9156], ["O", 0.0374, 0.9304, 0.8437], ["Ti", 0.6528, 0.2855, 0.926], ["O", 0.8888, 0.5103, 0.6619], ["O", 0.5199, 0.9648, 0.8057], ["O", 0.3327, 0.1108, 0.8705], ["O", 0.8498, 0.1645, 0.6243], ["Ti", 0.0505, 0.1796, 0.7253], ["O", 0.6489, 0.3249, 0.9614], ["O", 0.8673, 0.6447, 0.8673], ["Si", 0.5707, 0.6948, 0.701], ["O", 0.8262, 0.1567, 0.8194], ["O", 0.0499, 0.8906, 0.789], ["O", 0.5187, 0.3324, 0.7623], ["Si", 0.1089, 0.0476, 0.7761], ["O", 0.5331, 0.3079, 0.9034], ["O", 0.7044, 0.2123, 0.7646], ["O", 0.2613, 0.5735, 0.7333], ["O", 0.5573, 0.7573, 0.7969], ["Ti", 0.9699, 0.8274, 0.8763], ["Si", 0.5114, 0.4507, 0.8376], ["Si", 0.3839, 0.0949, 0.6414], ["O", 0.0275, 0.9666, 0.6198], ["O", 0.5214, 0.81, 0.6997], ["Si", 0.2523, 0.2751, 0.6411], ["O", 0.684, 0.1372, 0.6722], ["O", 0.9141, 0.0732, 0.6977], ["O", 0.3721, 0.3888, 0.661], ["Si", 0.582, 0.1772, 0.69], ["O", 0.4848, 0.9676, 0.9634], ["O", 0.1679, 0.3438, 0.964], ["Ti", 0.4206, 0.8716, 0.7217], ["O", 0.8173, 0.8619, 0.8726], ["O", 0.567, 0.6168, 0.8403], ["O", 0.6769, 0.7264, 0.9155], ["O", 0.8389, 0.6433, 0.6209], ["O", 0.332, 0.4117, 0.7622], ["O", 0.0102, 0.0768, 0.7983], ["O", 0.3626, 0.9612, 0.9161], ["Si", 0.9474, 0.5277, 0.7805], ["Si", 0.3871, 0.2567, 0.8868], ["O", 0.1337, 0.1498, 0.6596], ["O", 0.5406, 0.6562, 0.6664], ["Ti", 0.6725, 0.3359, 0.7483], ["Si", 0.7924, 0.2053, 0.8483], ["Si", 0.5212, 0.5125, 0.6502], ["O", 0.4642, 0.0557, 0.6189], ["O", 0.6662, 0.8101, 0.9631], ["Si", 0.3887, 0.3223, 0.7792], ["O", 0.8207, 0.3461, 0.9122], ["O", 0.8192, 0.4979, 0.7592], ["Si", 0.7753, 0.5054, 0.6402], ["O", 0.4139, 0.3752, 0.8641], ["O", 0.6081, 0.8413, 0.6182], ["Ti", 0.6957, 0.873, 0.8931], ["O", 0.6206, 0.1168, 0.8513], ["O", 0.2923, 0.1745, 0.961], ["O", 0.1316, 0.8148, 0.8809], ["O", 0.7541, 0.9383, 0.6622], ["Ti", 0.1448, 0.0042, 0.9431], ["O", 0.2718, 0.1581, 0.7806], ["O", 0.929, 0.5947, 0.8091], ["O", 0.3676, 0.5115, 0.919], ["Ti", 0.5571, 0.8346, 0.652], ["Si", 0.144, 0.6222, 0.7321], ["Ti", 0.3061, 0.9403, 0.8796], ["Si", 0.0107, 0.495, 0.6767], ["Ti", 0.8269, 0.8315, 0.9419], ["O", 0.9751, 0.2299, 0.7502], ["Si", 0.2519, 0.7169, 0.6385], ["O", 0.7107, 0.3653, 0.6213], ["O", 0.6323, 0.1042, 0.9204], ["O", 0.0786, 0.0514, 0.7432], ["Ti", 0.8316, 0.5154, 0.8411], ["O", 0.3364, 0.2002, 0.6231], ["O", 0.8083, 0.9969, 0.9191], ["Si", 0.0864, 0.9873, 0.6508], ["O", 0.8377, 0.7024, 0.9614], ["O", 0.8415, 0.1503, 0.8753], ["O", 0.5115, 0.8311, 0.9167], ["O", 0.6524, 0.5004, 0.6603], ["Si", 0.8458, 0.9131, 0.6861], ["O", 0.1636, 0.8821, 0.9623], ["O", 0.518, 0.5314, 0.6179], ["O", 0.1857, 0.3311, 0.6193], ["Si", 0.576, 0.8988, 0.782], ["O", 0.2335, 0.78, 0.7193], ["O", 0.0322, 0.3095, 0.9196], ["Ti", 0.8493, 0.1586, 0.6611]]}, "structure_after_r2scan": {"lattice_angstrom": [[9.567, 5.524, 0.0], [-9.567, 5.524, 0.0], [0.0, 0.0, 48.108]], "sites_fractional": [["Ga", 0.999, 0.4996, 0.5764], ["Ga", 0.1631, 0.8245, 0.584], ["Ga", 0.0009, 0.9943, 0.5836], ["Ga", 0.1692, 0.3341, 0.5826], ["Ga", 0.3348, 0.6642, 0.5827], ["Ga", 0.3313, 0.1679, 0.5824], ["Ga", 0.5021, 0.5024, 0.5818], ["Ga", 0.6612, 0.8344, 0.5817], ["Ga", 0.4923, 0.0038, 0.5842], ["Ga", 0.6693, 0.3334, 0.5846], ["Ga", 0.833, 0.6655, 0.5842], ["Ga", 0.8317, 0.1631, 0.5866], ["N", 0.168, 0.6626, 0.5683], ["N", 0.3241, 0.9976, 0.5698], ["N", 0.1644, 0.1648, 0.5697], ["N", 0.3345, 0.4995, 0.5689], ["N", 0.4941, 0.8376, 0.5693], ["N", 0.5015, 0.3325, 0.5705], ["N", 0.6692, 0.6707, 0.5697], ["N", 0.8348, 0.9999, 0.5712], ["N", 0.6668, 0.165, 0.5715], ["N", 0.8321, 0.4991, 0.5688], ["N", 0.9996, 0.8275, 0.5699], ["N", 0.9979, 0.3299, 0.571], ["Ga", 0.1684, 0.6679, 0.5282], ["Ga", 0.3319, 0.9993, 0.5294], ["Ga", 0.1663, 0.1658, 0.5293], ["Ga", 0.3336, 0.5003, 0.5289], ["Ga", 0.4988, 0.8344, 0.5292], ["Ga", 0.5004, 0.3331, 0.5295], ["Ga", 0.6677, 0.6677, 0.5293], ["Ga", 0.834, 0.0004, 0.53], ["Ga", 0.6668, 0.1662, 0.5303], ["Ga", 0.8316, 0.5002, 0.5285], ["Ga", 0.0001, 0.8322, 0.5297], ["Ga", 0.9994, 0.3309, 0.5292], ["N", 0.0, 0.5, 0.5159], ["N", 0.1667, 0.8333, 0.5159], ["N", 0.0, 0.0, 0.5159], ["N", 0.1667, 0.3333, 0.5159], ["N", 0.3333, 0.6667, 0.5159], ["N", 0.3333, 0.1667, 0.5159], ["N", 0.5, 0.5, 0.5159], ["N", 0.6667, 0.8333, 0.5159], ["N", 0.5, 0.0, 0.5159], ["N", 0.6667, 0.3333, 0.5159], ["N", 0.8333, 0.6667, 0.5159], ["N", 0.8333, 0.1667, 0.5159], ["Ga", 0.0, 0.5, 0.4752], ["Ga", 0.1667, 0.8333, 0.4752], ["Ga", 0.0, 0.0, 0.4752], ["Ga", 0.1667, 0.3333, 0.4752], ["Ga", 0.3333, 0.6667, 0.4752], ["Ga", 0.3333, 0.1667, 0.4752], ["Ga", 0.5, 0.5, 0.4752], ["Ga", 0.6667, 0.8333, 0.4752], ["Ga", 0.5, 0.0, 0.4752], ["Ga", 0.6667, 0.3333, 0.4752], ["Ga", 0.8333, 0.6667, 0.4752], ["Ga", 0.8333, 0.1667, 0.4752], ["N", 0.1667, 0.6667, 0.4619], ["N", 0.3333, 1.0, 0.4619], ["N", 0.1667, 0.1667, 0.4619], ["N", 0.3333, 0.5, 0.4619], ["N", 0.5, 0.8333, 0.4619], ["N", 0.5, 0.3333, 0.4619], ["N", 0.6667, 0.6667, 0.4619], ["N", 0.8333, 1.0, 0.4619], ["N", 0.6667, 0.1667, 0.4619], ["N", 0.8333, 0.5, 0.4619], ["N", 0.0, 0.8333, 0.4619], ["N", 1.0, 0.3333, 0.4619], ["Ga", 0.1667, 0.6667, 0.4213], ["Ga", 0.3333, 1.0, 0.4213], ["Ga", 0.1667, 0.1667, 0.4213], ["Ga", 0.3333, 0.5, 0.4213], ["Ga", 0.5, 0.8333, 0.4213], ["Ga", 0.5, 0.3333, 0.4213], ["Ga", 0.6667, 0.6667, 0.4213], ["Ga", 0.8333, 1.0, 0.4213], ["Ga", 0.6667, 0.1667, 0.4213], ["Ga", 0.8333, 0.5, 0.4213], ["Ga", 0.0, 0.8333, 0.4213], ["Ga", 1.0, 0.3333, 0.4213], ["N", 0.0, 0.5, 0.408], ["N", 0.1667, 0.8333, 0.408], ["N", 0.0, 0.0, 0.408], ["N", 0.1667, 0.3333, 0.408], ["N", 0.3333, 0.6667, 0.408], ["N", 0.3333, 0.1667, 0.408], ["N", 0.5, 0.5, 0.408], ["N", 0.6667, 0.8333, 0.408], ["N", 0.5, 0.0, 0.408], ["N", 0.6667, 0.3333, 0.408], ["N", 0.8333, 0.6667, 0.408], ["N", 0.8333, 0.1667, 0.408], ["Ga", 0.0, 0.5, 0.3673], ["Ga", 0.1667, 0.8333, 0.3673], ["Ga", 0.0, 0.0, 0.3673], ["Ga", 0.1667, 0.3333, 0.3673], ["Ga", 0.3333, 0.6667, 0.3673], ["Ga", 0.3333, 0.1667, 0.3673], ["Ga", 0.5, 0.5, 0.3673], ["Ga", 0.6667, 0.8333, 0.3673], ["Ga", 0.5, 0.0, 0.3673], ["Ga", 0.6667, 0.3333, 0.3673], ["Ga", 0.8333, 0.6667, 0.3673], ["Ga", 0.8333, 0.1667, 0.3673], ["N", 0.1667, 0.6667, 0.354], ["N", 0.3333, 1.0, 0.354], ["N", 0.1667, 0.1667, 0.354], ["N", 0.3333, 0.5, 0.354], ["N", 0.5, 0.8333, 0.354], ["N", 0.5, 0.3333, 0.354], ["N", 0.6667, 0.6667, 0.354], ["N", 0.8333, 1.0, 0.354], ["N", 0.6667, 0.1667, 0.354], ["N", 0.8333, 0.5, 0.354], ["N", 0.0, 0.8333, 0.354], ["N", 1.0, 0.3333, 0.354], ["H", 0.3333, 1.0, 0.3328], ["H", 0.1667, 0.1667, 0.3328], ["H", 0.3333, 0.5, 0.3328], ["H", 0.5, 0.8333, 0.3328], ["H", 0.6667, 0.6667, 0.3328], ["H", 0.6667, 0.1667, 0.3328], ["H", 0.8333, 0.5, 0.3328], ["H", 0.0, 0.8333, 0.3328], ["H", 1.0, 0.3333, 0.3328], ["Ga", 0.005, 0.5021, 0.9992], ["Ga", 0.1682, 0.8388, 0.9997], ["Ga", 0.9991, 0.0003, 0.0015], ["Ga", 0.1697, 0.3349, 0.0037], ["Ga", 0.3373, 0.6692, 0.0005], ["Ga", 0.332, 0.1675, 0.9989], ["Ga", 0.5007, 0.4993, 0.0003], ["Ga", 0.6655, 0.8314, 0.0008], ["Ga", 0.5014, 0.9983, 0.0001], ["Ga", 0.667, 0.3327, 0.999], ["Ga", 0.8345, 0.6687, 0.9995], ["Ga", 0.8373, 0.1704, 0.9994], ["N", 0.17, 0.672, 0.0122], ["N", 0.3365, 0.0039, 0.0128], ["N", 0.1663, 0.1659, 0.0142], ["N", 0.3361, 0.5021, 0.0144], ["N", 0.5023, 0.8343, 0.0144], ["N", 0.4997, 0.332, 0.0128], ["N", 0.6669, 0.6641, 0.0137], ["N", 0.8324, 0.0014, 0.0131], ["N", 0.6691, 0.1671, 0.0125], ["N", 0.8361, 0.5012, 0.0118], ["N", 0.0004, 0.8338, 0.0139], ["N", 0.0022, 0.3355, 0.0146], ["Ga", 0.1671, 0.6676, 0.0533], ["Ga", 0.3339, 0.0009, 0.0535], ["Ga", 0.1669, 0.1661, 0.0544], ["Ga", 0.3345, 0.501, 0.0544], ["Ga", 0.5005, 0.8337, 0.0542], ["Ga", 0.4998, 0.3329, 0.0534], ["Ga", 0.6668, 0.6661, 0.0539], ["Ga", 0.833, 0.0005, 0.0537], ["Ga", 0.6671, 0.1667, 0.0533], ["Ga", 0.8337, 0.5003, 0.053], ["Ga", 0.9999, 0.833, 0.054], ["Ga", 0.9996, 0.3335, 0.0544], ["N", 0.0, 0.5, 0.0673], ["N", 0.1667, 0.8333, 0.0673], ["N", 0.0, 0.0, 0.0673], ["N", 0.1667, 0.3333, 0.0673], ["N", 0.3333, 0.6667, 0.0673], ["N", 0.3333, 0.1667, 0.0673], ["N", 0.5, 0.5, 0.0673], ["N", 0.6667, 0.8333, 0.0673], ["N", 0.5, 0.0, 0.0673], ["N", 0.6667, 0.3333, 0.0673], ["N", 0.8333, 0.6667, 0.0673], ["N", 0.8333, 0.1667, 0.0673], ["Ga", 0.0, 0.5, 0.108], ["Ga", 0.1667, 0.8333, 0.108], ["Ga", 0.0, 0.0, 0.108], ["Ga", 0.1667, 0.3333, 0.108], ["Ga", 0.3333, 0.6667, 0.108], ["Ga", 0.3333, 0.1667, 0.108], ["Ga", 0.5, 0.5, 0.108], ["Ga", 0.6667, 0.8333, 0.108], ["Ga", 0.5, 0.0, 0.108], ["Ga", 0.6667, 0.3333, 0.108], ["Ga", 0.8333, 0.6667, 0.108], ["Ga", 0.8333, 0.1667, 0.108], ["N", 0.1667, 0.6667, 0.1213], ["N", 0.3333, 1.0, 0.1213], ["N", 0.1667, 0.1667, 0.1213], ["N", 0.3333, 0.5, 0.1213], ["N", 0.5, 0.8333, 0.1213], ["N", 0.5, 0.3333, 0.1213], ["N", 0.6667, 0.6667, 0.1213], ["N", 0.8333, 1.0, 0.1213], ["N", 0.6667, 0.1667, 0.1213], ["N", 0.8333, 0.5, 0.1213], ["N", 0.0, 0.8333, 0.1213], ["N", 1.0, 0.3333, 0.1213], ["Ga", 0.1667, 0.6667, 0.162], ["Ga", 0.3333, 1.0, 0.162], ["Ga", 0.1667, 0.1667, 0.162], ["Ga", 0.3333, 0.5, 0.162], ["Ga", 0.5, 0.8333, 0.162], ["Ga", 0.5, 0.3333, 0.162], ["Ga", 0.6667, 0.6667, 0.162], ["Ga", 0.8333, 1.0, 0.162], ["Ga", 0.6667, 0.1667, 0.162], ["Ga", 0.8333, 0.5, 0.162], ["Ga", 0.0, 0.8333, 0.162], ["Ga", 1.0, 0.3333, 0.162], ["N", 0.0, 0.5, 0.1753], ["N", 0.1667, 0.8333, 0.1753], ["N", 0.0, 0.0, 0.1753], ["N", 0.1667, 0.3333, 0.1753], ["N", 0.3333, 0.6667, 0.1753], ["N", 0.3333, 0.1667, 0.1753], ["N", 0.5, 0.5, 0.1753], ["N", 0.6667, 0.8333, 0.1753], ["N", 0.5, 0.0, 0.1753], ["N", 0.6667, 0.3333, 0.1753], ["N", 0.8333, 0.6667, 0.1753], ["N", 0.8333, 0.1667, 0.1753], ["Ga", 0.0, 0.5, 0.2159], ["Ga", 0.1667, 0.8333, 0.2159], ["Ga", 0.0, 0.0, 0.2159], ["Ga", 0.1667, 0.3333, 0.2159], ["Ga", 0.3333, 0.6667, 0.2159], ["Ga", 0.3333, 0.1667, 0.2159], ["Ga", 0.5, 0.5, 0.2159], ["Ga", 0.6667, 0.8333, 0.2159], ["Ga", 0.5, 0.0, 0.2159], ["Ga", 0.6667, 0.3333, 0.2159], ["Ga", 0.8333, 0.6667, 0.2159], ["Ga", 0.8333, 0.1667, 0.2159], ["N", 0.1667, 0.6667, 0.2292], ["N", 0.3333, 1.0, 0.2292], ["N", 0.1667, 0.1667, 0.2292], ["N", 0.3333, 0.5, 0.2292], ["N", 0.5, 0.8333, 0.2292], ["N", 0.5, 0.3333, 0.2292], ["N", 0.6667, 0.6667, 0.2292], ["N", 0.8333, 1.0, 0.2292], ["N", 0.6667, 0.1667, 0.2292], ["N", 0.8333, 0.5, 0.2292], ["N", 0.0, 0.8333, 0.2292], ["N", 1.0, 0.3333, 0.2292], ["H", 0.3333, 1.0, 0.2505], ["H", 0.1667, 0.1667, 0.2505], ["H", 0.3333, 0.5, 0.2505], ["H", 0.5, 0.8333, 0.2505], ["H", 0.6667, 0.6667, 0.2505], ["H", 0.6667, 0.1667, 0.2505], ["H", 0.8333, 0.5, 0.2505], ["H", 0.0, 0.8333, 0.2505], ["H", 1.0, 0.3333, 0.2505], ["Si", 0.0297, 0.3459, 0.9518], ["Si", 0.6442, 0.7674, 0.8244], ["O", 0.2109, 0.3326, 0.7143], ["O", 0.3903, 0.8421, 0.6554], ["O", 0.4806, 0.4885, 0.9617], ["O", 0.1549, 0.603, 0.6621], ["O", 0.0833, 0.6344, 0.7613], ["O", 0.6473, 0.3194, 0.7096], ["O", 0.8546, 0.3738, 0.8498], ["O", 0.3914, 0.8765, 0.8548], ["Si", 0.5365, 0.96, 0.8386], ["Ti", 0.3231, 0.362, 0.9402], ["O", 0.4104, 0.3874, 0.8109], ["Ti", 0.8523, 0.1877, 0.9105], ["O", 0.7318, 0.7772, 0.7055], ["O", 0.4609, 0.852, 0.756], ["Ti", 0.4965, 0.6685, 0.9403], ["O", 0.0365, 0.4866, 0.9623], ["O", 0.4731, 0.5553, 0.7199], ["O", 0.2768, 0.2316, 0.9108], ["O", 0.3287, 0.6534, 0.6207], ["Si", 0.97, 0.9187, 0.8141], ["O", 0.9934, 0.9919, 0.9626], ["O", 0.6446, 0.4335, 0.8334], ["O", 0.803, 0.8152, 0.816], ["O", 0.4684, 0.1786, 0.6674], ["O", 0.4878, 0.0484, 0.7113], ["Ti", 0.8382, 0.2016, 0.7798], ["O", 0.6225, 0.8742, 0.8461], ["O", 0.3775, 0.6722, 0.9636], ["O", 0.8836, 0.2081, 0.962], ["Si", 0.3122, 0.4672, 0.7329], ["O", 0.2196, 0.9737, 0.6535], ["O", 0.728, 0.0064, 0.7703], ["O", 0.9384, 0.3928, 0.7866], ["O", 0.9788, 0.3323, 0.6725], ["O", 0.1645, 0.7664, 0.6197], ["Si", 0.4994, 0.9577, 0.9305], ["O", 0.9541, 0.8863, 0.6727], ["O", 0.0178, 0.526, 0.7094], ["O", 0.9982, 0.8922, 0.916], ["O", 0.0419, 0.9215, 0.8432], ["Ti", 0.6585, 0.2845, 0.9258], ["O", 0.8865, 0.5053, 0.6614], ["O", 0.5197, 0.9647, 0.8055], ["O", 0.3367, 0.1105, 0.8705], ["O", 0.8434, 0.1615, 0.6247], ["Ti", 0.0424, 0.1812, 0.7249], ["O", 0.6518, 0.3199, 0.9614], ["O", 0.8671, 0.6401, 0.8679], ["Si", 0.5631, 0.691, 0.7016], ["O", 0.8259, 0.1627, 0.8176], ["O", 0.053, 0.8909, 0.7879], ["O", 0.5153, 0.3492, 0.7632], ["Si", 0.1065, 0.0494, 0.7762], ["O", 0.5377, 0.3064, 0.9034], ["O", 0.6926, 0.2229, 0.7648], ["O", 0.256, 0.5765, 0.7332], ["O", 0.5651, 0.7625, 0.7956], ["Ti", 0.9733, 0.8236, 0.8762], ["Si", 0.51, 0.4528, 0.8375], ["Si", 0.3751, 0.0872, 0.6418], ["O", 0.0189, 0.9653, 0.62], ["O", 0.5091, 0.8015, 0.6997], ["Si", 0.2482, 0.2711, 0.6414], ["O", 0.6888, 0.1559, 0.6738], ["O", 0.9043, 0.0719, 0.6972], ["O", 0.3684, 0.3825, 0.6616], ["Si", 0.5757, 0.1815, 0.691], ["O", 0.4926, 0.9685, 0.9632], ["O", 0.171, 0.3434, 0.9641], ["Ti", 0.4157, 0.871, 0.7216], ["O", 0.8228, 0.8605, 0.8723], ["O", 0.5658, 0.6191, 0.8398], ["O", 0.679, 0.7223, 0.9155], ["O", 0.8345, 0.6406, 0.6213], ["O", 0.3193, 0.4156, 0.7637], ["O", 0.0117, 0.0734, 0.7999], ["O", 0.3693, 0.9621, 0.9158], ["Si", 0.9431, 0.5371, 0.7796], ["Si", 0.3922, 0.2566, 0.8868], ["O", 0.1294, 0.1469, 0.6601], ["O", 0.5359, 0.6485, 0.6672], ["Ti", 0.6647, 0.3487, 0.7482], ["Si", 0.795, 0.2085, 0.8471], ["Si", 0.5176, 0.506, 0.6508], ["O", 0.4572, 0.049, 0.6194], ["O", 0.67, 0.8087, 0.9631], ["Si", 0.3804, 0.3281, 0.7798], ["O", 0.8275, 0.3464, 0.9124], ["O", 0.8141, 0.5101, 0.7589], ["Si", 0.7718, 0.5016, 0.6403], ["O", 0.4198, 0.3787, 0.8649], ["O", 0.6116, 0.8423, 0.6179], ["Ti", 0.6983, 0.8677, 0.8928], ["O", 0.6241, 0.1166, 0.8512], ["O", 0.2909, 0.1711, 0.9613], ["O", 0.135, 0.8135, 0.8822], ["O", 0.7349, 0.9331, 0.6634], ["Ti", 0.1454, 0.0017, 0.9433], ["O", 0.2695, 0.1623, 0.78], ["O", 0.9294, 0.6037, 0.8087], ["O", 0.3703, 0.511, 0.9192], ["Ti", 0.5433, 0.8195, 0.6507], ["Si", 0.1393, 0.6256, 0.7312], ["Ti", 0.3098, 0.939, 0.8794], ["Si", 0.0084, 0.4913, 0.6765], ["Ti", 0.8298, 0.8266, 0.9418], ["O", 0.9673, 0.2351, 0.7493], ["Si", 0.2504, 0.718, 0.6392], ["O", 0.7055, 0.3616, 0.6214], ["O", 0.6392, 0.1039, 0.92], ["O", 0.0697, 0.0553, 0.7437], ["Ti", 0.8303, 0.5177, 0.8402], ["O", 0.33, 0.1945, 0.6234], ["O", 0.8101, 0.9958, 0.9179], ["Si", 0.0773, 0.9841, 0.6509], ["O", 0.8406, 0.699, 0.9616], ["O", 0.8511, 0.1576, 0.8736], ["O", 0.5161, 0.83, 0.917], ["O", 0.6492, 0.4944, 0.6607], ["Si", 0.8336, 0.911, 0.6861], ["O", 0.1652, 0.8803, 0.9623], ["O", 0.5137, 0.5278, 0.6186], ["O", 0.1842, 0.331, 0.6199], ["Si", 0.5743, 0.9009, 0.7811], ["O", 0.2286, 0.7827, 0.7182], ["O", 0.0364, 0.307, 0.9196], ["Ti", 0.842, 0.1587, 0.6616]]}, "definitions": "The barrier for holes is the channel's valence edge less the insulator's, and that for electrons is the insulator's conduction edge less the channel's. By our own rule, the glass's valence edge passes over one filled level for every 20 anions, which in oxides usually puts it 0.2 to 0.7 eV under the highest, and with nitrogen can put it further. Its conduction edge passes over up to as many empty levels that are spread over fewer than ten atoms.", "run_times": ["r²SCAN and HSE06 on the channel's crystal (4 atoms): 11 s on 16 vCPUs (Intel Xeon).", "melt, quench and vibrations of the glass with PET-MAD, 6 runs (111 atoms): 844 to 1,694 s each on 4 vCPUs (AMD EPYC, Intel Xeon).", "r²SCAN relaxation of the glass in the DFT code, 6 runs (111 atoms): 128 to 650 s each on 16 vCPUs (AMD EPYC).", "levels of the glass in the DFT code, once with HSE06 and twice with dielectric-dependent PBE0, 6 runs (111 atoms): 292 to 588 s each on 16 vCPUs (AMD EPYC, Intel Xeon).", "melt and quench of the insulator on the channel with PET-MAD, 10 runs (297 atoms): 1,269 to 1,766 s each on 16 vCPUs (AMD EPYC).", "r²SCAN relaxation of the stack in the DFT code, 10 runs (387 atoms): 393 to 1,180 s each on 16 vCPUs (AMD EPYC, Intel Xeon)."]}